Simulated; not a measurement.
{"formula": "Ba2AuSb", "space_group": "Fm-3m", "property": "lattice thermal conductivity", "of": {"temperature_K": 600}, "method": {"name": "the phonons' Boltzmann equation with three-phonon, four-phonon and isotope scattering, and wave-like tunnelling between branches, on forces from r²SCAN+rVV10", "program": "The DFT code, phono3py 4.13 and FourPhonon 1.3, with our own scripts for the force constants", "known_error": "In our tests near 300 K, some in PBEsol, crystals that were too anharmonic for this method or had imaginary modes came out at 0.3 to 4 times the measured value."}, "notes": ["The crystal is taken as perfectly ordered, and any mixing of its elements on one kind of site, as in a solid solution, would usually lower the conductivity, and greatly if their masses differ widely.", "Wavevectors q are in the reciprocal axes of the conventional cell.", "The values leave out spin–orbit coupling.", "The remaining notes are on the crystal's structure and ground state.", "Without spin–orbit coupling, a narrow gap in r²SCAN+rVV10 of a compound of Sb, Te, Hg or Tl can be too wide as well as too narrow."], "caution": "Some of these results are doubtful; see the notes after them.", "values": {"conductivity_W_per_m_K": null}, "structure": {"cell": {"a": 8.199}, "sites": [["Ba", "8c", 0.25, 0.25, 0.25], ["Au", "4a", 0, 0, 0], ["Sb", "4b", 0.5, 0.5, 0.5]], "relaxed_in": "r²SCAN+rVV10", "starting_structure": "a calculated one from the Open Quantum Materials Database"}, "ground_state": {"method": "r²SCAN+rVV10", "program": "dft", "energy_above_hull_meV_per_atom": 13, "magnetic_order": "none"}, "notes_on_the_results": {"notes": ["The conductivity isn't settled, since in displacements as large as thermal motion's at 600 K the cubic forces are 32.9% of the harmonic ones, and we trust force constants of the lattice at rest only up to 30%. The fitted force constants give no imaginary phonon.", "Its phonons' widths are on average 20.4% of their frequencies, counting none as over 100%, where we trust this perturbation theory only up to 8%. Without four-phonon scattering, whose calculated rates are unsure once they are so high, the mean width would be 8.9%. The solution itself came to 0.33 W/(m K), as a mean over directions. That and the figures below may be far off, and count as no values. In our tests, crystals that were too anharmonic mostly came out at 0.4 to 0.9 times their measured conductivities, but CuI at 4 times. The force constants were fitted to the forces in 72 randomly displaced supercells, with Born charges found by perturbation theory with r²SCAN.", "The heat capacity is 1.20 MJ/(m³ K). In displacements as large as classical thermal motion's, the cubic forces are 33% of the harmonic ones. The strongest bonds set that figure, which says little of a loosely held atom. Over all the modes, most of which carry little heat, the phonons' widths are on average 20.4% of their frequencies, and would be 8.9% without four-phonon scattering. Four-phonon collisions make 26% of the scattering of those that carry the heat.", "Half of the heat is carried by phonons below 50 cm⁻¹, and nine tenths below 98, in a spectrum that reaches 129. Half is carried by free paths of over 1.3 nm, in modes that hold 3.4% of the heat capacity. Half is carried by phonons that are faster than 1.4 km/s, and half by those that live longer than 0.98 ps. These medians follow whichever modes still carry the heat, so more scattering can raise them.", "By frequency, in steps of 20 cm⁻¹ from zero, the shares of the heat are 33, 12, 14, 22, 10 and 9%, with 1% above 120. By branch, counted from the lowest at each wavevector, the first 6 carry 16, 19, 9, 3, 3 and 13%, and the other 6 together 36%.", "These are the 8 modes with the largest shares of the heat on this mesh of 3,375 wavevectors, each with its number of equivalent wavevectors, its frequency, speed and lifetime, and their joint share: branch 2 at q = (1/15, 1/15, 1/15), ×8, 8 cm⁻¹, 1.7 km/s, 46 ps, 7.0%; branch 1 at q = (1/15, 1/15, 1/15), ×8, 8 cm⁻¹, 1.7 km/s, 46 ps, 7.0%; branch 2 at q = (2/15, 2/15, 0), ×12, 13 cm⁻¹, 1.6 km/s, 23 ps, 3.7%; branch 3 at q = (1/15, 1/15, 1/15), ×8, 13 cm⁻¹, 2.7 km/s, 8.4 ps, 3.4%; branch 3 at q = (2/15, 0, 0), ×6, 16 cm⁻¹, 2.8 km/s, 8.4 ps, 2.5%; branch 2 at q = (2/15, 0, 0), ×6, 8 cm⁻¹, 1.5 km/s, 15 ps, 1.3%; branch 1 at q = (2/15, 0, 0), ×6, 8 cm⁻¹, 1.5 km/s, 15 ps, 1.3%; branch 2 at q = (1/5, 1/15, 1/15), ×24, 14 cm⁻¹, 1.5 km/s, 4.6 ps, 1.2%. The modes nearest Γ also stand for the longer waves that the mesh misses, so their shares, and those of the lowest frequencies, depend on the mesh. The four-phonon rates are sampled at random, so the lifetime and share of a mode that is scattered mostly that way can be far off.", "It would be 31% higher without four-phonon scattering, the same with one isotope of each element, and the same by relaxation times, which treat every collision as resisting the flow. Tunnelling between modes gives 31% of it, or 0.10 W/(m K), which is left out of the shares of the heat above. Our own correction for the longest sound waves, which phono3py's mesh samples poorly, gives 7% of the conductivity. In grains of 100 nm, whose walls scatter every phonon, it is 0.31 W/(m K), or 94% as much. That includes 0.10 W/(m K) of tunnelling, which was calculated again with the walls' scattering added to the modes' widths. Of the heat in those grains, tunnelling aside, half is carried below 57 cm⁻¹ and nine tenths below 104, and the lowest three branches carry 38%. Tunnelling isn't calculated again for the mean values without four-phonon scattering and with one isotope of each element, but is held at 0.10 W/(m K).", "By the fitted force constants, the lowest optical mode at Γ is 42 cm⁻¹, with 67% of its kinetic energy on Au, 23% on Ba and 10% on Sb; and the lowest mode of the waves that double the cell, at L, is 32 cm⁻¹, moving the atoms mostly across the wavevector, with 97% of its kinetic energy on Au. Under 40 cm⁻¹ the fit can be off by tens of cm⁻¹, and can hide a weak instability. A mode can be low because its atoms are heavy, so these shares needn't show which atom is held most loosely.", "At 600 K its phonons are strongly damped. Heat then also shifts their frequencies, which is left out, and can change the value by a third or more.", "A separate calculation of its harmonic spectrum, by frozen waves, found no imaginary mode at its own wavevectors."]}, "run_times": {"this_property": ["Drawing of randomly displaced supercells: 1 s on 4 vCPUs (AMD EPYC).", "r²SCAN+rVV10 single point, 44 runs: from 9 s (32 atoms, 6 k-points) to 24 s (32 atoms, 24 k-points) on 16 vCPUs (AMD EPYC), summing to 9.0 min.", "r²SCAN+rVV10 single point, 32 runs: from 12 s (16 atoms, 2×2×2 k-mesh) to 31 s (24 atoms, 9 k-points) on 4 vCPUs (AMD EPYC), summing to 11 min.", "r²SCAN DFPT permittivity and Born charges with their ground state (4 atoms, 6×6×6 k-mesh, 12×12×12 k-mesh for the density and further k-points of its own for the field's response): 96 s on 4 vCPUs (AMD EPYC).", "phono3py and FourPhonon, phonon Boltzmann transport with three-phonon scattering and randomly sampled four-phonon processes, after a fit of force constants to given forces (4 atoms, 3,375 three-phonon q-points): 89 s on 16 vCPUs (AMD EPYC).", "Together these used 3.6 vCPU-hours."]}}